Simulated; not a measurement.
{"formula": "Y6PtAs2S3", "space_group": "C2/m", "property": "relaxed structure and formation energy", "method": {"name": "r²SCAN", "program": "dft", "known_error": "On compounds other than oxides and halides in our tests, it missed measured formation enthalpies by 0.06 eV per atom and volumes by 1.6% on average. Its competing phases and elements may have used any of our builds. Put on one zero, their energies agreed within 0.13 meV per atom in nine of ten, but about one magnetic run in fifty ended in another state."}, "notes": ["A learned potential took the relaxation's first steps, and DFT finished it. No distortion of lower symmetry was looked for, except any that an order of spins or orbitals brings, so the crystal may be unstable against one.", "The values with spin–orbit coupling rest on a further run, with no atom moved. All the others leave it out.", "The hull is built from a list of measured and predicted phases of these elements, in the same method. Most of those were relaxed by a learned potential and then loosely by DFT, which in a few left the potential's cell as it was.", "In our tests the cohesive energies of 22 transition metals missed by 0.4 eV per atom on average, and a compound carries its elements' errors in proportion.", "The states at the Fermi level are averaged over about 0.1 eV.", "A label such as Y1 counts that element's sites, in the structure's order.", "Our list of phases has no other structure of this formula, so none was compared."], "values": {"formation_energy_eV_per_atom": -1.946, "energy_above_hull_meV_per_atom": 41, "cohesive_energy_eV_per_atom": 5.7, "band_gap_eV": 0.0, "states_at_fermi_level_per_eV_per_atom": 0.5, "unenhanced_sommerfeld_coefficient_mJ_per_K2_per_mol_of_atoms": 1.18, "density_g_per_cm3": 5.86, "volume_Å3_per_atom": 23.0, "magnetic_order": "none", "formation_energy_with_spin_orbit_eV_per_atom": -1.944, "band_gap_with_spin_orbit_eV": 0.0, "states_at_fermi_level_with_spin_orbit_per_eV_per_atom": 0.52, "dimensions_of_bonding": 3, "is_polar": false, "nearest_neighbours_Å": {"Y–S": 2.8, "Y–Pt": 2.82, "Y–As": 2.83}, "neighbours": {"Y1": "3 S (1 at 2.80 and 2 at 2.85 Å), 1 Pt at 2.84 Å and 2 As at 2.85 Å", "Y2": "3 S (2 at 2.83 and 1 at 2.86 Å) and 3 As (2 at 2.83 and 1 at 2.85 Å) [YS₃As₃ octahedron]", "Y3": "2 Pt at 2.82 Å, 3 S (2 at 2.86 and 1 at 2.88 Å) and 1 As at 2.87 Å", "Pt": "6 Y (4 at 2.82 and 2 at 2.84 Å) [octahedron]", "As": "6 Y (2 at 2.83, 3 at 2.85 and 1 at 2.87 Å)", "S1 and S2": "6 Y at 2.80 to 2.88 Å"}, "shortest_distances_of_other_pairs_Å": {"Y–Y": 3.96, "Pt–Pt": 4.0}, "lowest_mixture_of_other_formulas": [{"formula": "Y3AsS2", "space_group": "Immm", "share_of_atoms": 0.667, "formation_energy_eV_per_atom": -2.14, "structure_is_from": "Alexandria"}, {"formula": "YPt", "space_group": "Pnma", "share_of_atoms": 0.167, "formation_energy_eV_per_atom": -1.351, "structure_is_from": "the Materials Project"}, {"formula": "Y3As2S", "space_group": "Immm", "share_of_atoms": 0.167, "formation_energy_eV_per_atom": -2.009, "structure_is_from": "Alexandria"}], "energy_above_that_mixture_meV_per_atom": 41}, "structure": {"cell": {"a": 17.603, "b": 3.995, "c": 8.078, "beta": 103.7}, "sites": [["Y", "4i", 0.1661, 0, 0.0816], ["Y", "4i", 0.1674, 0, 0.5825], ["Y", "4i", 0.4983, 0, 0.2454], ["Pt", "2a", 0, 0, 0], ["As", "4i", 0.3339, 0, 0.6669], ["S", "2c", 0, 0, 0.5], ["S", "4i", 0.3299, 0, 0.1678]], "relaxed_in": "r²SCAN", "before_relaxation": {"source": "a calculated one from the Alexandria database", "space_group": "C2/m", "cell": {"a": 17.617, "b": 4.007, "c": 8.098, "beta": 103.71}, "sites": [["Y", "4i", 0.167, 0, 0.0816], ["Y", "4i", 0.1672, 0, 0.5835], ["Y", "4i", 0.498, 0, 0.2486], ["Pt", "2a", 0, 0, 0], ["As", "4i", 0.3342, 0, 0.6673], ["S", "2c", 0, 0, 0.5], ["S", "4i", 0.3305, 0, 0.1673]]}}, "notes_on_the_results": {"notes": ["Through its 2 As and 3 S, Y1 shares edges with 8 Y, and corners with 9 Y (Y–S/As–Y 88 to 179°). Through its 3 As and 3 S, Y2 shares edges with 12 Y, and corners with 6 Y (Y–S/As–Y 178 to 180°). Through its 1 As and 3 S, Y3 shares edges with 5 Y, and corners with 10 Y (Y–S/As–Y 88 to 180°). That count leaves out Pt.", "The formation energy is relative to hcp Y (ferromagnetic in r²SCAN, unlike the real metal; the moments lower that metal by about 40 meV per Y atom), fcc Pt, black As (not its usual form) and orthorhombic S₈.", "No lower state came from starting with parallel or opposed spins."]}, "run_times": {"relaxation_and_ground_state": ["The learned potential PET-MAD, first guess at the structure, which DFT may not use (12 atoms): 9 s on 4 vCPUs (AMD EPYC).", "r²SCAN single point, 4 runs (12 atoms): from 15 s (135 k-points, light settings) to 17 s (36 k-points, spin-polarised) on 4 vCPUs (AMD EPYC), summing to 64 s.", "r²SCAN single point, 9 runs: from 9 s (12 atoms, 135 k-points, spin-polarised, light settings) to 41 s (24 atoms, 72 k-points, spin-polarised, light settings) on 16 vCPUs (AMD EPYC), summing to 2.4 min.", "r²SCAN relaxation (12 atoms, 135 k-points, 6 steps): 13 s on 16 vCPUs (AMD EPYC).", "r²SCAN single point with band energies (12 atoms, 200 k-points, bands at 239 k-points): 17 s on 16 vCPUs (AMD EPYC).", "r²SCAN single point with density of states (12 atoms, 80 k-points, 640-point k-mesh for the density of states): 14 s on 16 vCPUs (AMD EPYC).", "r²SCAN+SOC single point with density of states (12 atoms, 80 k-points, 640-point k-mesh for the density of states): 46 s on 16 vCPUs (AMD EPYC).", "Together these used 68 vCPU-minutes."]}}